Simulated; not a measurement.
{"formula": "Rb2Te3", "space_group": "Pnma", "property": "point defect", "of": {"defect": "As on Te's site", "site": ["Te", "4c", 0.376, 0.25, 0.1744]}, "method": {"name": "DD-RSH-CAM supercell at one k-point, with the atoms held where r²SCAN+rVV10 left them after a search in PBEsol, and corrected for its size", "program": "VASP 6.6.1, with our DFT code for the band gap and the permittivities, our DFT code for the search for higher spins, and pydefect 0.10.1 for the correction", "known_error": "Four deep acceptors' levels were 0.4 to 1.2 eV deeper than measured."}, "notes": ["VASP then ran DD-RSH-CAM on three of the defect's structures and on the perfect cell, with the atoms held. Those are the states that were stable in r²SCAN or might become so, and the hybrid hasn't tested any other charge. The valence-band top is the perfect cell's highest level, moved by r²SCAN's step from its k-point to the true top, and the gap of 1.6 eV is DD-RSH-CAM's by our DFT code. These values leave out spin–orbit coupling, which hardly changes the ground state's gap. DD-RSH-CAM's share of exact exchange falls from 100% at short range to 13% at long range, which is the inverse of the crystal's electronic permittivity, and is half way between at 0.4 Å.", "Only the nearest neighbours are listed, so longer bonds may be left out.", "The remaining notes are on the crystal's structure and ground state.", "Without spin–orbit coupling, a narrow gap in r²SCAN+rVV10 of a compound of Sb, Te, Hg or Tl can be too wide as well as too narrow."], "caution": "Some of these results are doubtful; see the notes after them.", "structure": {"cell": {"a": 16.203, "b": 10.618, "c": 4.646}, "sites": [["Rb", "8d", 0.1234, 0.0314, 0.2188], ["Te", "4c", 0.0139, 0.25, 0.7024], ["Te", "4c", 0.2413, 0.25, 0.7822], ["Te", "4c", 0.376, 0.25, 0.1744]], "relaxed_in": "r²SCAN+rVV10", "starting_structure": "a measured one from the Crystallography Open Database"}, "values": {"host_band_gap_eV": 1.63, "stable_charges": null, "transition_levels": [{"charges": "0/-1", "above_valence_band_eV": 1.2, "below_conduction_band_eV": 0.43}]}, "ground_state": {"method": "r²SCAN+rVV10", "program": "our DFT code", "energy_above_hull_meV_per_atom": 0, "magnetic_order": "none"}, "notes_on_the_results": {"notes": ["Charges from +1 to −1 were calculated, in a supercell of 60 atoms whose images lie 10.6 Å apart. There, at one mean-value k-point, away from Γ, VASP relaxed eleven defect structures with PBEsol, and then, with r²SCAN+rVV10, the best at each charge that the defect held. A relaxation stops, often at its first step in the second functional, once it is predicted to gain under 4 meV more in the first or 8 meV in the second, and that gain is counted. One that runs out of steps may have up to 50 meV left. The size correction (after Kumagai and Oba) uses a static permittivity of 5.3 to 17.6 by axis. Of three sites it is on the one that is lowest at a charge of −1, by 0.28 and 0.29 eV in PBEsol. Its other charges were started only there, and on another site its levels may differ.", "The level (0/−1) lies 1.20 eV above the valence-band top and 0.43 eV below the conduction-band bottom. It isn't known whether the defect can turn positive.", "At a charge of −1, it has 2 Te at 2.70 Å, where Te had 2 Te at 2.84 Å. At a charge of 0, with one unpaired electron and 59% of the atoms' spin on one As, it has 2 Te at 2.61 Å, where Te had 2 Te at 2.84 Å.", "Where a closed shell's last filled and first empty orbitals lay close in energy and were at least partly localised, our DFT code relaxed it in r²SCAN+rVV10 both without spin and as a triplet. For the charge of +1, where they lay 0.16 eV apart, the triplet puts a hole into the valence band, and so isn't counted as a state of the defect; its total energy is 0.03 eV higher than the closed shell's. With the true, wider gap the defect might hold such a triplet, so the spin at +1 is unsure in r²SCAN+rVV10. For the charge of −1, where they lay 0.45 eV apart, the triplet lies 0.53 eV higher than the closed shell once the spread carriers have moved with the band edges (0.35 eV higher before). Our DFT code then ran DD-RSH-CAM on both spins, each held at its own structure in r²SCAN+rVV10. In DD-RSH-CAM the triplet at +1 puts a carrier into a band. At the closed shell's structure instead, the triplet puts a carrier into a band. In DD-RSH-CAM the triplet at −1 is 0.48 eV higher than the closed shell. At the closed shell's structure instead, the triplet puts a carrier into a band. No state with opposed spins and no net moment was sought.", "With two or more holes, this defect may have a lower structure than the search found, since the atoms around it can then bond or move in more ways than were tried. So the values that this is likeliest to change aren't given, and the others are for the structures that were found."]}, "run_times": {"this_property": ["Our DFT code, r²SCAN DFPT permittivity and Born charges with their ground state (20 atoms, 36 k-points, further k-points of its own for the field's response): 5.0 min on 16 vCPUs (AMD EPYC).", "Our DFT code, RPA@r²SCAN dielectric matrix at one q-point with its ground state (20 atoms, 2 k-points, 3,334 empty bands, 100 eV screening cutoff): 7.0 min on 16 vCPUs (Intel Xeon).", "Our DFT code, DD-RSH-CAM single point (20 atoms, 10 k-points): 94 s on 32 vCPUs (AMD EPYC).", "Our DFT code, DD-RSH-CAM's screened stand-in single point with band energies (20 atoms, 10 k-points, bands at 4 k-points): 3.2 min on 32 vCPUs (Intel Xeon).", "Our DFT code, r²SCAN single point, 2 runs (20 atoms): 14 s (16 k-points) and 23 s (48 k-points) on 4 vCPUs.", "Our DFT code, r²SCAN single point with band energies, 4 runs (20 atoms, 36 k-points): from 42 s (bands at 4 k-points) to 93 s (bands at 19 k-points) on 4 vCPUs, summing to 5.1 min.", "Our DFT code, HSE06 single point with band energies (20 atoms, 10 k-points, bands at 4 k-points): 2.5 min on 32 vCPUs (Intel Xeon).", "Our DFT code, r²SCAN single point with band energies (20 atoms, 30 k-points, bands at 4 k-points): 60 s on 4 vCPUs (Intel Xeon).", "Our DFT code, r²SCAN DFPT Γ-point phonons, permittivity and Born charges with their ground state (20 atoms, 36 k-points, 108-point k-mesh for the density and further k-points of its own for the field's response): 11 min on 16 vCPUs (Intel Xeon).", "pydefect, finite-size charge corrections, 18 runs: 2 to 5 s each on 4 vCPUs, summing to 52 s.", "Our DFT code, r²SCAN+rVV10 relaxation of a supercell's atoms, to compare its spins, 4 runs (60 atoms, 1 k-point): from 2.1 min (3 steps) to 19 min (spin-polarised, 5 steps) on 4 vCPUs (Intel Xeon), summing to 35 min.", "Our DFT code, DD-RSH-CAM single point of a supercell, to compare its spins, 6 runs (60 atoms, 1 k-point): from 3.9 min to 20 min (spin-polarised) on 4 vCPUs (Intel Xeon), summing to 65 min.", "Its runs, timed or not, include those on the perfect crystal, and the semilocal search for the defect's structures."]}}